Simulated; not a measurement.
{"formula": "Ba3FeSn2O9", "space_group": "P-3m1", "property": "orbital make-up of the electronic states", "method": {"name": "r²SCAN+U (U = 2.5 eV on Fe), with Löwdin's projections of the states", "program": "our DFT code", "known_error": "In our tests on eleven compounds of Cr to Ni, VASP's U, which acts on other orbitals than our DFT code's, gave the d states 1 to 9 points more of the valence edge, in one made the lowest empty state another band's, and moved the d states' centre up by up to 0.4 eV and the anion's p down by up to 0.6 in the five where those were compared, while another choice of orbitals often changes a share by 10 to 60% of itself."}, "notes": ["Our DFT code projects the states on free atoms' orbitals, made orthogonal by Löwdin's method, and our own script averages over energy, so counts and shares are approximate.", "A shell's centre is the mean energy of the middle 80% of its filled states, over all its element's atoms, and its marks are the means around their 10% and 90% points. Its count includes its share of the bonds, so a formally empty shell has one too.", "What a shell has below the lowest energy that is counted, as in the 2s bands of N, O and F, is left out, so its count can be short.", "Energies are from the Fermi level, and states are counted down to −12 eV, or −17 for Ba 5p and Sn 5s. A shell may have gaps between its marks, so its centre is a mean and needn't be a level. Weight in a distant band can pull a mark far out, and the centre too.", "The U lowers the filled states of the shell that it acts on and raises the empty ones, so these figures depend on its size.", "Densities of states are of both spins, and are converged to about 5%, except beside narrow peaks and in dips. Those at the Fermi level are averaged over about 0.1 eV, so beside a steep edge they take in its tail.", "The rest of the states lies in shells that aren't named, such as most elements' outer s, or in no orbital, as between the atoms. Most metals' empty p shells aren't projected on, so their neighbours' counts and shares take in part of that weight.", "The empty d shell of Ba is projected on for the shares, and not for the counts.", "The d shell of Ba is wide enough to take in part of the neighbours' states, so its weight at the Fermi level can be too high.", "These states are calculated without spin–orbit coupling, which would split Ba 5p and Sn 5p.", "The remaining notes are on the crystal's structure and ground state.", "r²SCAN+U can choose the wrong magnetic order, or give one to a crystal that really has none."], "caution": "The crystal's structure or ground state is in some doubt; see the notes after the results.", "values": {"filled_shells": {"Ba 5p": {"electrons_per_atom": 5.9, "centre_eV": -10.29, "lower_mark_eV": -10.6, "upper_mark_eV": -8.9}, "Fe 3d": {"electrons_per_atom": 5.6, "centre_eV": -5.72, "lower_mark_eV": -6.8, "upper_mark_eV": -2.0}, "Sn 5s": {"electrons_per_atom": 0.6, "centre_eV": -6.88, "lower_mark_eV": -8.0, "upper_mark_eV": -4.2}, "Sn 5p": {"electrons_per_atom": 0.9, "centre_eV": -4.15, "lower_mark_eV": -7.4, "upper_mark_eV": -1.6}, "O 2p": {"electrons_per_atom": 5.2, "centre_eV": -1.97, "lower_mark_eV": -5.2, "upper_mark_eV": -0.6}}, "states_at_the_fermi_level_per_eV_per_atom": 0.082, "mean_states_per_eV_per_atom_in_ranges_from_the_fermi_level": {"−1.5 to 0 eV": 0.92, "−0.3 to 0 eV": 0.23, "0 to 0.3 eV": 0.15, "0 to 1.5 eV": 0.044}, "shares_at_the_fermi_level_percent": {"O 2p": 79, "Fe 3d": 14, "Sn 5p": 2, "Sn 5s": 1, "the rest": 5}, "states_at_the_fermi_level_per_eV_per_atom_of_its_element": {"Ba 5d": 0.002, "Fe 3d": 0.17, "Sn 5s": 0.004, "Sn 5p": 0.009, "O 2p": 0.11}}, "structure": {"cell": {"a": 5.766, "c": 7.081}, "sites": [["Ba", "1a", 0, 0, 0], ["Ba", "2d", "1/3", "2/3", 0.3383], ["Fe", "1b", 0, 0, 0.5], ["Sn", "2d", "1/3", "2/3", 0.8301], ["O", "3e", 0.5, 0, 0], ["O", "6i", 0.1632, 0.8368, 0.6615]], "relaxed_in": "r²SCAN+U (U = 2.5 eV on Fe)", "starting_structure": "a calculated one from the Alexandria database"}, "ground_state": {"method": "r²SCAN+U", "program": "our DFT code", "energy_above_hull_meV_per_atom": 43, "magnetic_order": "ferromagnetic"}, "notes_on_the_results": {"notes": ["Within 1.5 eV of the Fermi level the density of states, per eV and atom and averaged over about 0.1 eV, is highest (1.29) at −1.20 eV. It stays above half of that from −2.33 to −0.38 eV, which reaches beyond those 1.5 eV. Within 1.5 eV of the Fermi level it is lowest (0.000) at +1.35 eV.", "The remaining notes are on the crystal's structure and ground state.", "The Fe ions lie on a symmetry axis and, by a rough count from the net moment, may have their d level partly filled, and no run started from a Jahn–Teller distortion that alternates from ion to ion. So r²SCAN+U could have missed a gap that needs such a distortion, or an order of the orbitals or charges.", "The electrons with a U may settle in several states, and this is the lowest that a search found in this cell.", "The ground state's Fermi level lies about 0.5 eV below a gap of about 1.7 eV, with 1 hole between them for every 15 atoms.", "The crystal comes out as a metal with its U, which suits insulators: a U favours moments, and an order of charges or orbitals that would open a gap can be missed."]}, "run_times": {"this_property": ["Our DFT code, r²SCAN+U single point with density of states, 2 runs (15 atoms, 245 k-points, 1,690-point k-mesh for the density of states, spin-polarised): 51 to 57 s each on 16 vCPUs (AMD EPYC).", "Of these, the runs added for the analysis of the shells (methods run: r²SCAN+U) used 14 vCPU-minutes.", "Of these, the runs added for the analysis of the Fermi level (methods run: r²SCAN+U) used 15 vCPU-minutes.", "A calculation may also rest on runs that weren't added for it."]}}